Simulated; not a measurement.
{"formula": "CuMgO2", "space_group": "Cmme", "property": "surface energy and band edges", "of": {"face": "(2 2 1)", "termination": "half a plane of O, with half a plane of Cu at 0.19 Å, half a plane of O at 0.37 Å and Mg2O2 at 1.14 Å beneath it as cut"}, "method": {"name": "r²SCAN on a slab", "program": "dft", "known_error": "Magnets with a gap are untested, and on ten faces of other crystals ionisation energies were on average 0.8 eV too low in r²SCAN and 0.4 eV off in HSE06, and up to 1.7 and 1.1 too low."}, "notes": ["Those differ slightly, which adds to the error of any difference between the runs, and can by itself fail a check.", "The slab was started in the crystal's magnetic order, and no other was tried at the face.", "The band edges are the crystal's own, and leave out the face's states in the gap.", "The moments are sizes, for each element's outermost atoms, however deep those lie. Each is within a sphere whose radius is about 0.4 of its atom's shortest bond, so a change in that bond at the face changes the value by that alone.", "The cut isn't flat, but goes round some atoms.", "The cut breaks 15.1 Cu–O (1.95 to 2.37 Å) and 15.1 Mg–O (2.06 to 2.15 Å) bonds per nm², for the two new faces together.", "The slab's atoms weren't shaken in DFT, so any distortion that orders the orbitals at the face may have been missed. In our tests with a U on six faces whose ions have a choice of orbitals, shaking lowered two surface energies, by 12 and 23%.", "The slab is bare and stoichiometric. A learned potential (PET-OMat) chose its cut and starting positions, from which r²SCAN relaxed it, with its middle held. A reconstruction may have been missed.", "The remaining notes are on the crystal's structure and ground state.", "r²SCAN can choose the wrong magnetic order, or give one to a crystal that really has none."], "caution": "The crystal's structure or ground state is in some doubt; see the notes after the results.", "structure": {"cell": {"a": 6.068, "b": 8.148, "c": 3.05}, "sites": [["Cu", "4e", 0.25, 0.25, 0], ["Mg", "4d", 0, 0, 0.5], ["O", "4a", 0.25, 0, 0], ["O", "4g", 0, 0.25, 0.4017]], "relaxed_in": "r²SCAN", "starting_structure": "a calculated one from the Materials Project", "slab": {"atoms": 144, "thickness_A": 17.1, "surface_cell": {"a": 8.6, "b": 10.16, "gamma": 114.9}}}, "values": {"surface_energy_J_per_m2": 1.65, "ionisation_energy_eV": 4.89, "electron_affinity_eV": 4.37, "gap_at_face_eV": 0.08, "empty_surface_states_below_conduction_bottom_eV": 0.43, "tensile_surface_stress_averaged_over_directions_N_per_m": 1.4, "outer_atoms_move_out_from_slab_middle_A": {"O": 0.38}, "moment_within_spheres_of_topmost_atoms_μB": {"Cu": 0.41}, "their_moment_within_spheres_in_the_crystal_μB": {"Cu": 0.55}}, "ground_state": {"method": "r²SCAN", "program": "dft", "energy_above_hull_meV_per_atom": 38, "magnetic_order": "antiferromagnetic"}, "notes_on_the_results": {"notes": ["A calculation of the band edges in HSE06 failed.", "The remaining notes are on the crystal's structure and ground state.", "Learned potentials relaxed some other structures of this formula and put them higher, and DFT didn't calculate them, so one may still be lower.", "Without a U, the gap in r²SCAN of a compound with moments on an open d shell can be several times too narrow."]}, "run_times": {"this_property": ["The learned potential PET-OMat, first guess at the structure, which DFT may not use (16 atoms): 7 s on 4 vCPUs (Intel Xeon).", "The learned potential PET-OMat, screening and relaxations of candidate slabs, 4 runs: from 59 s (at most 96 atoms, 1 face) to 3.6 min (at most 96 atoms, 11 faces) on 16 vCPUs (AMD EPYC), summing to 9.0 min.", "r²SCAN relaxation in a fixed cell, 11 runs (spin-polarised, cell with vacuum): from 41 s (32 atoms, 32 k-points, 5 steps) to 10 min (144 atoms, 9 k-points, 5 steps) on 16 vCPUs (AMD EPYC), summing to 46 min.", "r²SCAN relaxation in a fixed cell (144 atoms, 20 k-points, spin-polarised, cell with vacuum, 4 steps): 7.3 min on 32 vCPUs (AMD EPYC).", "r²SCAN single point, 17 runs (spin-polarised): from 10 s (16 atoms, 250 k-points) to 6.5 min (144 atoms, 12 k-points, cell with vacuum) on 16 vCPUs (AMD EPYC), summing to 36 min.", "r²SCAN single point with band energies, 3 runs (spin-polarised, cell with vacuum): from 2.7 min (48 atoms, 162 k-points, bands at 28 k-points) to 14 min (144 atoms, 12 k-points, bands at 17 k-points) on 16 vCPUs (AMD EPYC), summing to 24 min.", "r²SCAN single point with band energies, 2 runs (16 atoms, bands at 1 k-point, spin-polarised): 14 s (48 k-points) and 24 s (180 k-points) on 4 vCPUs (AMD EPYC).", "HSE06 single point with band energies (16 atoms, 48 k-points, bands at 2 k-points, spin-polarised): 30 s on 16 vCPUs (AMD EPYC).", "HSE06 single point, with its SCF unconverged, 2 runs (80 atoms, 9 k-points, spin-polarised, cell with vacuum): 13 to 29 min each on 32 vCPUs (AMD EPYC).", "HSE06 single point (32 atoms, 28 k-points, spin-polarised, cell with vacuum): 39 min on 16 vCPUs (AMD EPYC).", "HSE06 single point, unfinished, 2 runs (96 atoms, spin-polarised, cell with vacuum): 5.0 h (4 k-points) and 5.0 h (6 k-points) on 32 vCPUs (AMD EPYC).", "r²SCAN single point (144 atoms, 42 k-points, spin-polarised, cell with vacuum): 30 min on 32 vCPUs (AMD EPYC).", "r²SCAN single point with band energies (144 atoms, 42 k-points, bands at 17 k-points, spin-polarised, cell with vacuum): 1.9 h on 32 vCPUs (Intel Xeon).", "Together these used 464 vCPU-hours.", "These runs were for 4 cuts of its faces together."]}}